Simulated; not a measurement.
{"formula": "SrCuZn2", "space_group": "R-3m", "property": "optical response and colour of a metal", "method": {"name": "r²SCAN", "program": "dft", "known_error": "In our tests on 21 metals, its reflectance near 633 nm missed the measured one by 4 percentage points in the median, but by 19 to 28 in copper, TiN and AuAl₂, and in an earlier test by 38 in VN."}, "notes": ["The spectrum is that of independent particles, without local fields or spin–orbit coupling. The free electrons' damping isn't calculated, but taken as 0.1 eV. The transitions between bands are smeared by 0.1 eV, and their lifetimes, which would smooth peaks and dips, are left out.", "A reflectance is a flat surface's at normal incidence, and the colour is that of its mirror reflection in daylight. They and ε are means over polarisations. The film is free-standing and has that mean ε, and the sunlight is AM1.5G. The sphere is far smaller than the wavelength, and a value for a range is a mean over photon energy.", "r²SCAN puts the filled d bands of Cu too high, so any transitions from them begin too low, in a true metal by some tenths of an eV.", "The lowest plasmon is taken as the first energy at which ε₁ rises through zero with an ε₂ under 2, or under 5 if that zero is sharp. The strongest peak of energy loss can lie far higher. Over 8 eV ε₁ often grazes zero, so the plasmon can be many eV wide, and another zero could have counted. Its energy hasn't been tested against measurement."], "values": {"unscreened_plasma_energy_of_free_electrons_eV": 6.04, "least_unscreened_plasma_energy_over_polarisations_eV": 3.15, "polarisation_of_plasmon_and_onset": "across c", "lowest_plasmon_eV": 10.36, "interband_onset_eV": null, "reflectance_percent": {"450 nm": 59, "550 nm": 65, "633 nm": 64, "650 nm": 66}, "permittivity_at_633_nm": {"ε1": -8.2, "ε2": 8.0}, "interband_ε2": {"0.5 eV": 36, "0.75 eV": 26, "1 eV": 18, "1.25 eV": 9.0, "1.5 eV": 7.7, "2 eV": 7.6, "3 eV": 3.6, "5 eV": 5.5}, "plasmonic_quality_−ε1/ε2_at_633_nm": 1.0, "colour_CIELAB": {"L*": 84, "a*": -3, "b*": 6, "C*": 7}, "sunlight_absorbed_by_an_opaque_piece_percent": 31, "daylight_through_a_10_nm_film_percent": 50, "width_of_hyperbolic_range_eV": 0.0, "absorption_of_a_small_sphere_in_water_um2_per_um3": {"400 to 700 nm": 42, "700 to 1350 nm": 4.9}, "mean_interband_ε2_from_800_to_2500_nm": 18}, "structure": {"cell": {"a": 4.267, "c": 16.455}, "sites": [["Sr", "3a", 0, 0, 0], ["Cu", "3b", 0, 0, 0.5], ["Zn", "6c", 0, 0, 0.1919]], "relaxed_in": "r²SCAN", "starting_structure": "a calculated one from the Alexandria database"}, "ground_state": {"method": "r²SCAN", "program": "dft", "energy_above_hull_meV_per_atom": 13, "magnetic_order": "none"}, "notes_on_the_results": {"notes": ["The free electrons' plasma energy is 6.04 eV (7.1 across c and 3.2 along c). The plasmon is given for light polarised across c, where the crystal conducts best. That polarisation's ε₁ first rises through zero at 3.17 eV, but with an ε₂ of 3.0 that is too damped to count as a plasmon. With such a loss a zero counts only if its width is under a fifth of its energy, and this one's width is 0.74 eV. The lowest zero that is sharp, or has little loss, is the plasmon at 10.36 eV.", "Up to 8 eV, the mean ε₂ of the transitions between bands has a local peak of 8.7 at 3.8 eV. For light polarised across c, the ε₂ of the transitions between bands is already over 1 at 0.3 eV, the lowest energy that is looked at, so no onset is given. A clear window, in which it stays under 1 just above the plasmon, is looked for only where the plasmon lies under 5 eV.", "At 633 nm, by axis, ε is −12 + 7.6i across c and −1.1 + 8.8i along c. Depending on the polarisation, it reflects 75% across c and 43% along c, a contrast of 32 points.", "Between 0.5 and 5 eV, a small sphere of it in water absorbs with its most prominent peak at 2.84 eV, where its cross-section for each volume is 119 μm² per μm³ and ε is −3.5 + 1.8i for the polarisation that absorbs most. The sphere's plasmon needs ε₁ near −3.5 and a small ε₂.", "From 3.74 eV to 4.97 eV, ε₁ is negative for one polarisation and positive for another, and that is the widest of several such stretches. But to count as hyperbolic it has to be larger in size than ε₂ in both, and no such range is 0.05 eV wide. Within that stretch it comes nearest at 4.76 eV, where ε is −3.0 + 3.9i across c and 4.0 + 7.1i along c.", "The remaining notes are on the crystal's structure and ground state.", "Another structure of this formula, one from Alexandria in space group Cmcm, lies 10 meV per atom below the crystal."]}, "run_times": {"this_property": ["r²SCAN single point with independent-particle optics (4 atoms, 700 k-points, 175-point k-mesh for the optics, 59 bands, k·p interpolation between the k-points): 55 s on 4 vCPUs (Intel Xeon)."]}}